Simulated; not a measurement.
{"material": "I4/mcm Ta₂Si(101) on Pnma GeSe(100)", "family": "metals on semiconductors and insulators", "design": {"substrate": "GeSe", "film": "Ta2Si", "fit": 1}, "method": "One abrupt interface between two stoichiometric slabs in vacuum, at 0 K, with the film strained to the substrate. Indices are on the axes of each space group's standard setting. Each crystal was relaxed beforehand in r²SCAN+rVV10 in VASP. The learned potential PET-MAD ranked its faces and endings, and with D3 chose the arrangement, and but for magnetic metals and some other magnets set the film's thinning and inner displacements and each slab's far face, which DFT holds as they are. r²SCAN+rVV10 in our DFT code (PAW, 480 eV, dipole correction) relaxed up to 6 Å on each side of the interface, and the same atoms of each slab alone, for up to three pairs of endings. The values are those of the pair with the highest work of separation less the cost of its two cuts, which is the potential's less what the bare slabs gain in DFT. Band edges are those of the unstrained bulk crystals in HSE06, plus any spin–orbit shift from r²SCAN in VASP, lined up by the atoms' potentials in each slab's middle, and followed to the interface along any field there.", "check_against_measurements": {"summary": "The barriers were compared with published measurements on 249 pairs, whatever face was measured and with a pair's two barriers related by its measured gap, and were 0.45 eV off for electrons and 0.53 for holes (root mean square), with the largest misses on wide gaps. Their differences between two substrates under one metal beat predicting none, though for electrons only narrowly without the gaps of over 5 eV, but those between two metals on one substrate didn't: they were 0.44 eV off against 0.38, though 70% of those measured at 0.2 eV or more had the right sign. The works were compared with those of 62 pairs, mostly from liquid drops on ceramics or glass and then raised by 28% (the median by which the solid metals' calculated surface energies exceed their liquids' measured surface tensions), and were 0.76 J/m² too high on average, most of all on nitrides, SiC and diamond, and their differences were worse than predicting none (1.04 against 0.54 J/m²). The dipole is unchecked. Where two metals' barriers were calculated to differ by 0.65 eV or more, the measured difference was typically a third of that, so a ranking of metals is the calculation's, and may not hold in real contacts. The 25 electron barriers that were calculated at 0.6 eV or less, with 1.5 eV or more for holes, were 0.5 eV too low on average. About a fifth of the library was added after this comparison: most of its magnets, ordered alloys and semimetals, every crystal of over 24 atoms, and those with Pr, Nd or a noble gas. Eleven electron barriers with those metals, seven of them Cr's, were then 0.77 eV off, or 0.43 without Cr on BN, which was 2.2 eV too low. Three more were stopped unfinished.", "properties": {"electron barrier": {"bar": "missed, with an error in a change of substrate of 0.63 eV, against a bar of 0.40 and 1.31 for predicting no change", "least_change_taken_as_resolved": "0.65 eV"}, "hole barrier": {"bar": "missed, with an error in a change of substrate of 0.80 eV, against a bar of 0.40 and 1.71 for predicting no change", "least_change_taken_as_resolved": "0.8 eV"}}, "failed": {"a barrier's change between two metals on one substrate": "an error of 0.44 eV, against a bar of 0.40 and 0.38 for predicting no change", "work of separation": "an error in a change of 1.04 J/m², against a bar of 0.45 and 0.54 for predicting no change"}}, "known_limit": "Against measurements of liquid metals on crystals with a gap, this method's works of separation did worse than predicting no change. They are those of ideal, clean faces, and can be many times the measured ones, above all on diamond, SiC and nitrides.", "warnings": ["Nothing tests how far the two crystals would react in time, or whether this interface could be grown. Other faces, endings or oxygen contents can give very different values."], "caution": "Some of these results are doubtful; see the notes after them.", "substrate": {"formula": "GeSe", "space_group": "Pnma", "lattice_lengths_A": [10.904, 3.785, 4.571], "face": "(100)", "cells_in_the_ending": 1, "outer_planes_before_relaxing": "GeSe, GeSe at 2.6 Å", "on_the_relaxed_bare_face": "each element's outermost atom lies at a depth of 0.0 Å for Ge and 0.2 Å for Se", "hse06_gap_eV": 1.33, "r2scan_rvv10_gap_without_spin_orbit_coupling_eV": 1.04, "spin_orbit_coupling_included": true, "bare_ionisation_energy_eV": 4.96, "bare_electron_affinity_eV": 3.63}, "film": {"formula": "Ta2Si", "space_group": "I4/mcm", "lattice_lengths_A": [6.152, 6.152, 5.042], "face": "(101)", "cells_in_the_ending": 1, "outer_planes_before_relaxing": "Ta, Si at 0.3 Å, Ta at 0.7 Å, Ta at 1.9 Å", "on_the_relaxed_bare_face": "each element's outermost atom lies at a depth of 0.0 Å for Si and 0.1 Å for Ta", "note": "The lattice lengths are the unstrained crystal's, and the bare levels the strained film's.", "bare_work_function_eV": 4.03}, "fit": "3 cells of Ta₂Si(101) on 4 of GeSe(100), with [10-1] along [010], in 69.2 Å² and 134 atoms; the film is strained by −0.9% and −4.8% in the plane and +1.9% along its normal", "values": {"electron_barrier_eV": 0.52, "hole_barrier_eV": 0.81, "work_of_separation_J_per_m2": 2.19, "shortest_distance_across_A": 2.45, "interface_dipole_eV": -0.13}, "standard_errors": {}, "definitions": {"electron_barrier_eV": "The substrate's conduction edge less the Fermi level.", "hole_barrier_eV": "The Fermi level less the substrate's valence edge.", "work_of_separation_J_per_m2": "The energy to part the interface into two relaxed slabs, with the film still strained.", "shortest_distance_across_A": "The shortest distance between an atom of the substrate and one of the film.", "interface_dipole_eV": "How far joining raises the film's levels against the substrate's, from where a common vacuum level puts them."}, "search": ["the learned potential PET-MAD, with D3's dispersion, relaxed 32 placings, and has a work of separation of 2.35 J/m² for this one", "GeSe ends, before relaxing and in one cell of its face, in GeSe, GeSe at 2.6 Å", "Ta₂Si ends, before relaxing and in one cell of its face, in Ta, Si at 0.3 Å, Ta at 0.7 Å, Ta at 1.9 Å"], "other_endings": [], "bonding": "shortest distance across 2.45 Å (Si–Ge, the film's atom first); contacts within 1.17 times their covalent radii and 0.7 Å of both atoms' shortest: Si–Ge 4.3 per nm² at 2.45–2.64 Å, Ta–Ge 18.8 per nm² at 2.57–3.10 Å, Ta–Se 10.1 per nm² at 2.58–3.03 Å", "structure": {"cell_A": [[-7.571, 0.0, 0.0], [-3.785, -9.142, 0.0], [0.0, 0.0, 50.4]], "symbols": "Ge Se Se Ge Ge Se Se Ge Ge Se Se Ge Ge Se Se Ge Ge Se Se Ge Ge Se Se Ge Ge Se Se Ge Ge Se Se Ge Ge Se Se Ge Ge Se Se Ge Ge Se Se Ge Ge Se Se Ge Ge Se Se Ge Ge Se Se Ge Ge Se Se Ge Ge Se Se Ge Ge Se Se Ge Ge Se Se Ge Ge Se Se Ge Ge Se Se Ge Ta Si Ta Ta Si Ta Ta Si Ta Ta Si Ta Ta Si Ta Ta Si Ta Ta Si Ta Ta Si Ta Ta Si Ta Ta Si Ta Ta Si Ta Ta Si Ta Ta Si Ta Ta Si Ta Ta Si Ta Ta Si Ta Ta Si Ta Ta Si Ta", "substrate_atoms": 80, "positions_from_the_learned_potential_A": [[-4.74, -1.75, 6.56], [-6.63, -0.03, 6.77], [-4.73, -2.31, 9.03], [-6.63, -4.02, 9.25], [-4.73, -0.53, 12.08], [-6.62, -2.23, 12.35], [-4.73, -4.52, 14.57], [-6.62, -2.82, 14.84], [-4.73, -1.75, 17.53], [-6.62, -0.05, 17.8], [-4.73, -2.34, 20.03], [-6.62, -4.04, 20.29], [-4.73, -0.53, 22.98], [-6.62, -2.23, 23.25], [-4.73, -4.52, 25.48], [-6.62, -2.82, 25.75], [-4.78, -1.37, 27.93], [-10.26, -8.95, 28.75], [-4.43, -1.94, 31.49], [-6.39, -4.18, 32.65], [-0.95, -1.75, 6.56], [-2.84, -0.03, 6.77], [-8.52, -2.31, 9.03], [-2.84, -4.02, 9.25], [-0.95, -0.53, 12.08], [-2.84, -2.23, 12.35], [-8.52, -4.52, 14.57], [-2.84, -2.82, 14.84], [-0.95, -1.75, 17.53], [-2.84, -0.05, 17.8], [-8.52, -2.34, 20.03], [-2.84, -4.04, 20.29], [-0.95, -0.53, 22.98], [-2.84, -2.23, 23.25], [-8.52, -4.52, 25.48], [-2.84, -2.82, 25.75], [-0.7, -1.46, 28.75], [-6.62, -9.04, 28.72], [-0.75, -1.32, 31.54], [-2.9, -4.15, 31.65], [-4.74, -6.32, 6.56], [-6.63, -4.61, 6.77], [-4.73, -6.88, 9.03], [-6.63, -8.59, 9.25], [-4.73, -5.1, 12.08], [-6.62, -6.81, 12.35], [-4.73, -9.09, 14.57], [-6.62, -7.39, 14.84], [-4.73, -6.33, 17.53], [-6.62, -4.62, 17.8], [-4.73, -6.91, 20.03], [-6.62, -8.61, 20.29], [-4.73, -5.1, 22.98], [-6.62, -6.81, 23.25], [-4.73, -9.09, 25.48], [-6.62, -7.39, 25.75], [-4.84, -5.88, 28.31], [-6.69, -4.29, 28.85], [-4.93, -6.93, 30.82], [-6.5, -9.04, 31.2], [-8.52, -6.32, 6.56], [-2.84, -4.61, 6.77], [-8.52, -6.88, 9.03], [-10.41, -8.59, 9.25], [-8.52, -5.1, 12.08], [-2.84, -6.81, 12.35], [-8.52, -9.09, 14.57], [-10.41, -7.39, 14.84], [-8.52, -6.33, 17.53], [-2.84, -4.62, 17.8], [-8.52, -6.91, 20.03], [-10.41, -8.61, 20.29], [-8.52, -5.1, 22.98], [-2.84, -6.81, 23.25], [-8.52, -9.09, 25.48], [-10.41, -7.39, 25.75], [-8.54, -5.73, 28.03], [-2.92, -4.27, 28.59], [-8.38, -6.89, 31.52], [-10.47, -7.59, 32.32], [-7.48, -4.09, 43.74], [-2.31, -5.02, 43.84], [-4.63, -4.09, 43.18], [-6.09, -6.07, 41.98], [-8.44, -5.12, 41.6], [-3.16, -6.09, 41.3], [-4.58, -4.12, 40.02], [-6.91, -5.07, 39.66], [-5.45, -7.17, 39.31], [-3.09, -6.08, 38.04], [-5.41, -5.11, 37.7], [-7.73, -6.08, 37.33], [-5.39, -7.16, 36.07], [-3.94, -5.09, 35.71], [-6.28, -4.15, 35.44], [-7.67, -6.14, 34.01], [-2.4, -5.15, 33.85], [-4.74, -6.02, 33.32], [-3.69, -7.13, 43.74], [-6.09, -8.07, 43.84], [-8.41, -7.14, 43.18], [-9.87, -9.12, 41.98], [-4.65, -8.16, 41.6], [-6.94, -9.13, 41.3], [-8.37, -7.17, 40.02], [-10.7, -8.12, 39.66], [-5.45, -1.07, 39.31], [-6.88, -9.11, 38.02], [-9.2, -8.15, 37.68], [-3.96, -9.12, 37.33], [-5.39, -1.06, 36.08], [-7.71, -8.13, 35.67], [-10.06, -7.21, 35.38], [-0.1, -0.08, 34.01], [-6.15, -8.18, 33.75], [-4.66, -0.02, 33.31], [-3.69, -1.04, 43.74], [-6.09, -1.98, 43.84], [-0.84, -1.04, 43.18], [-2.3, -3.02, 41.98], [-4.65, -2.07, 41.6], [-6.94, -3.04, 41.3], [-0.8, -1.08, 40.02], [-3.13, -2.03, 39.66], [-9.24, -4.12, 39.31], [-6.89, -3.02, 38.05], [-1.64, -2.05, 37.69], [-3.96, -3.02, 37.34], [-9.19, -4.1, 36.11], [-7.72, -2.04, 35.72], [-2.5, -1.1, 35.36], [-3.94, -3.08, 34.02], [-6.22, -2.08, 33.82], [-8.6, -3.03, 33.44]], "relaxed_positions_A": [[-4.74, -1.75, 6.56], [-6.63, -0.03, 6.77], [-4.73, -2.31, 9.03], [-6.63, -4.02, 9.25], [-4.73, -0.53, 12.08], [-6.62, -2.23, 12.35], [-4.73, -4.52, 14.57], [-6.62, -2.82, 14.84], [-4.73, -1.75, 17.53], [-6.62, -0.05, 17.8], [-4.73, -2.34, 20.03], [-6.62, -4.04, 20.29], [-4.73, -0.53, 22.98], [-6.62, -2.23, 23.25], [-4.73, -4.52, 25.48], [-6.62, -2.82, 25.75], [-4.83, -1.45, 27.82], [-10.26, -9.03, 28.68], [-4.44, -2.01, 31.42], [-6.35, -4.28, 32.42], [-0.95, -1.75, 6.56], [-2.84, -0.03, 6.77], [-8.52, -2.31, 9.03], [-2.84, -4.02, 9.25], [-0.95, -0.53, 12.08], [-2.84, -2.23, 12.35], [-8.52, -4.52, 14.57], [-2.84, -2.82, 14.84], [-0.95, -1.75, 17.53], [-2.84, -0.05, 17.8], [-8.52, -2.34, 20.03], [-2.84, -4.04, 20.29], [-0.95, -0.53, 22.98], [-2.84, -2.23, 23.25], [-8.52, -4.52, 25.48], [-2.84, -2.82, 25.75], [-0.69, -1.6, 28.73], [-6.63, -9.16, 28.59], [-0.66, -1.27, 31.43], [-2.81, -4.2, 31.56], [-4.74, -6.32, 6.56], [-6.63, -4.61, 6.77], [-4.73, -6.88, 9.03], [-6.63, -8.59, 9.25], [-4.73, -5.1, 12.08], [-6.62, -6.81, 12.35], [-4.73, -9.09, 14.57], [-6.62, -7.39, 14.84], [-4.73, -6.33, 17.53], [-6.62, -4.62, 17.8], [-4.73, -6.91, 20.03], [-6.62, -8.61, 20.29], [-4.73, -5.1, 22.98], [-6.62, -6.81, 23.25], [-4.73, -9.09, 25.48], [-6.62, -7.39, 25.75], [-4.95, -5.97, 28.32], [-6.74, -4.27, 28.83], [-4.92, -6.99, 30.66], [-6.44, -8.99, 31.06], [-8.52, -6.32, 6.56], [-2.84, -4.61, 6.77], [-8.52, -6.88, 9.03], [-10.41, -8.59, 9.25], [-8.52, -5.1, 12.08], [-2.84, -6.81, 12.35], [-8.52, -9.09, 14.57], [-10.41, -7.39, 14.84], [-8.52, -6.33, 17.53], [-2.84, -4.62, 17.8], [-8.52, -6.91, 20.03], [-10.41, -8.61, 20.29], [-8.52, -5.1, 22.98], [-2.84, -6.81, 23.25], [-8.52, -9.09, 25.48], [-10.41, -7.39, 25.75], [-8.57, -5.75, 28.05], [-2.98, -4.38, 28.73], [-8.21, -6.89, 31.3], [-10.11, -7.46, 32.52], [-7.45, -4.12, 43.67], [-2.28, -5.06, 43.76], [-4.6, -4.12, 43.1], [-6.06, -6.1, 41.91], [-8.41, -5.15, 41.53], [-3.13, -6.12, 41.23], [-4.56, -4.15, 39.94], [-6.89, -5.11, 39.59], [-5.43, -7.2, 39.23], [-3.06, -6.14, 37.93], [-5.36, -5.15, 37.61], [-7.67, -6.15, 37.27], [-5.3, -7.16, 35.96], [-3.85, -5.11, 35.59], [-6.19, -4.18, 35.31], [-7.61, -6.19, 33.84], [-2.31, -5.15, 33.77], [-4.63, -6.05, 33.1], [-3.66, -7.16, 43.67], [-6.07, -8.1, 43.76], [-8.39, -7.17, 43.1], [-9.85, -9.15, 41.91], [-4.63, -8.19, 41.53], [-6.92, -9.16, 41.23], [-8.34, -7.2, 39.94], [-10.67, -8.15, 39.59], [-5.43, -1.1, 39.23], [-6.85, -9.18, 37.9], [-9.15, -8.21, 37.6], [-3.89, -9.18, 37.26], [-5.31, -1.08, 35.93], [-7.61, -8.15, 35.55], [-9.95, -7.22, 35.32], [0.01, -0.12, 33.87], [-6.02, -8.18, 33.63], [-4.5, -0.11, 33.2], [-3.66, -1.07, 43.67], [-6.07, -2.01, 43.76], [-0.82, -1.07, 43.1], [-2.28, -3.05, 41.91], [-4.63, -2.1, 41.53], [-6.92, -3.07, 41.23], [-0.77, -1.11, 39.94], [-3.1, -2.06, 39.59], [-9.21, -4.15, 39.23], [-6.85, -3.08, 37.92], [-1.58, -2.1, 37.6], [-3.9, -3.07, 37.27], [-9.1, -4.13, 36.01], [-7.62, -2.07, 35.59], [-2.38, -1.12, 35.26], [-3.83, -3.08, 33.94], [-6.13, -2.12, 33.63], [-8.52, -3.07, 33.25]], "largest_force_eV_per_A": 0.075}, "notes_on_the_results": {"warnings": ["The joined cell has rearranged, moving an atom of Ge in GeSe by 1.8 Å, and another search could end elsewhere.", "The crystals have begun to react or mix, and the values include that. These atoms have lost at least half of their shortest bonds to their own crystal, and are bonded to the other: 1 Ge of GeSe (from Se to Si).", "The calculated cell of GeSe differs in shape from its measured one by over 5%, so the fit and the strains may not be the real crystal's."]}, "run_times": ["structure search with the learned potential PET-MAD and D3 (134 atoms): 223 s on 16 vCPUs (AMD EPYC).", "r²SCAN+rVV10 potentials and edges of a bulk crystal in our DFT code (8 atoms): 7 s on 16 vCPUs (AMD EPYC).", "HSE06 band edges of a bulk crystal in our DFT code (8 atoms): 10 s on 16 vCPUs (AMD EPYC).", "r²SCAN+rVV10 relaxation of a slab in our DFT code, 3 runs (54 to 134 atoms): 46 to 505 s each on 16 vCPUs (AMD EPYC).", "r²SCAN+rVV10 single point of a slab in our DFT code (134 atoms): 410 s on 60 vCPUs (Intel Xeon).", "r²SCAN+rVV10 single point of a slab in our DFT code, 2 runs (54 to 80 atoms): 53 to 238 s each on 16 vCPUs (AMD EPYC, Intel Xeon)."]}